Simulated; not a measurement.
{"formula": "Ag6MgBr8", "space_group": "Fm-3m", "property": "orbital make-up of the electronic states", "method": {"name": "r²SCAN+rVV10, with Löwdin's projections of the states", "program": "our DFT code", "known_error": "In our tests on 61 crystals, our DFT code and VASP agreed within 0.05 eV on a centre and 1 point on a share nine times in ten, but another choice of orbitals often changes a share by 10 to 60% of itself, and typically moves a centre by 0.1 eV, or by 0.3 for an early metal's d and 0.7 for a metal's p."}, "notes": ["Our DFT code projects the states on free atoms' orbitals, made orthogonal by Löwdin's method, and our own script averages over energy, so counts and shares are approximate.", "A shell's centre is the mean energy of the middle 80% of its filled states, over all its element's atoms, and its marks are the means around their 10% and 90% points. Its count includes its share of the bonds, so a formally empty shell has one too.", "Energies are from the valence-band top, and states are counted down to −12 eV, or −17 for Br 4p. A shell may have gaps between its marks, so its centre is a mean and needn't be a level. Weight in a distant band can pull a mark far out, and the centre too.", "The shares of the highest filled and the lowest empty state are means over any states that are degenerate with them. Those within 0.3 eV can differ, since a flatter band nearby can outweigh that state.", "These states are calculated without spin–orbit coupling, which would split Br 4p.", "The remaining notes are on the crystal's structure and ground state.", "r²SCAN+rVV10 puts Cu's and Ag's filled d levels too high, so such a compound's gap is typically 1 to 2 eV too narrow, and can close."], "caution": "Some of these results are doubtful; see the notes after them.", "structure": {"cell": {"a": 11.424}, "sites": [["Ag", "24d", 0, 0.25, 0.25], ["Mg", "4a", 0, 0, 0], ["Br", "8c", 0.25, 0.25, 0.25], ["Br", "24e", 0.2369, 0, 0]], "relaxed_in": "r²SCAN+rVV10", "starting_structure": "a calculated one, made by putting other elements into a structure from the Materials Project or the Crystallography Open Database and relaxing it with the learned potential PET-OMat"}, "values": {"filled_shells": {"Ag 4d": {"electrons_per_atom": 9.9, "centre_eV": -2.66, "lower_mark_eV": -4.1, "upper_mark_eV": -1.3}, "Br 4p": {"electrons_per_atom": 5.6, "centre_eV": -3.18, "lower_mark_eV": -4.8, "upper_mark_eV": -0.9}}, "shares_within_0.3_eV_of_the_valence_band_top_percent": {"Br 4p": 57, "Ag 4d": 42, "the rest": 1}, "shares_within_0.3_eV_of_the_conduction_band_bottom_percent": {"Br 4p": 4, "the rest": 96}, "shares_of_the_highest_filled_state_percent": {"Br 4p": 59, "Ag 4d": 41}, "shares_of_the_lowest_empty_state_percent": {"the rest": 100}}, "ground_state": {"method": "r²SCAN+rVV10", "program": "our DFT code", "energy_above_hull_meV_per_atom": 11, "magnetic_order": "none"}, "notes_on_the_results": {"notes": ["The rest of the states lies in shells that aren't named, such as most elements' outer s, or in no orbital, as between the atoms. At the conduction-band bottom it is so large that the named shells are a poor description. Most metals' empty p shells aren't projected on, so their neighbours' counts and shares take in part of that weight."]}, "run_times": {"this_property": ["Our DFT code, r²SCAN+rVV10 single point with density of states (15 atoms, 4×4×4 k-mesh, 9×9×9 k-mesh for the density of states): 24 s on 16 vCPUs (Intel Xeon)."]}}